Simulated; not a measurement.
{"formula": "Mg2AgSn", "space_group": "P4/mmm", "property": "surface energy and work function", "of": {"face": "(1 0 0)", "termination": "half a plane of Mg, with AgSn at 1.66 Å beneath it as cut"}, "method": {"name": "r²SCAN on a slab", "program": "dft", "known_error": "In our r²SCAN tests, work functions were 0.2 eV too low on average and up to 0.7 (37 faces of 16 crystals), and five elements' mean surface energies within 21% of measurement; compounds' are untested."}, "notes": ["The surface stress is rough: in our test on one face of a metal, it went from 0.8 to 1.9 N/m with the mesh and the thickness.", "The cut leaves half of one plane on each side, and a face that ends in a whole plane can have very different values.", "The slab is bare and stoichiometric. A learned potential (PET-OMat) chose its cut and starting positions, from which r²SCAN relaxed it. A reconstruction may have been missed, and no other thickness was tried.", "The values leave out spin–orbit coupling."], "caution": "Some of these results are doubtful; see the notes after them.", "structure": {"cell": {"a": 3.314, "c": 7.595}, "sites": [["Mg", "2g", 0, 0, 0.2158], ["Ag", "1c", 0.5, 0.5, 0], ["Sn", "1d", 0.5, 0.5, 0.5]], "relaxed_in": "r²SCAN", "starting_structure": "a calculated one from the Alexandria database", "slab": {"atoms": 20, "thickness_A": 16.6, "surface_cell": {"a": 3.31, "b": 7.59, "gamma": 90.0}}}, "values": {"surface_energy_J_per_m2": 0.79, "work_function_eV": 3.67, "tensile_surface_stress_averaged_over_directions_N_per_m": 1.3, "outer_atoms_move_out_from_slab_middle_A": {"Mg": -0.22}}, "ground_state": {"method": "r²SCAN", "program": "dft", "energy_above_hull_meV_per_atom": 91, "magnetic_order": "none"}, "notes_on_the_results": {"notes": ["The crystal itself has a stress across the face that comes to 0.5 N/m, so the surface stress may be off by about as much.", "The cut breaks 15.9 Mg–Ag (2.86 Å), 15.9 Mg–Sn (3.19 Å), 11.9 Mg–Mg (3.28 to 3.31 Å), 4.0 Ag–Ag (3.31 Å) and 4.0 Sn–Sn (3.31 Å) bonds per nm², for the two new faces together.", "Another cut of this face gives 0.82 J/m², as the mean of its two sides.", "The remaining notes are on the crystal's structure and ground state.", "Learned potentials relaxed some other structures of this formula and put them higher, and DFT didn't calculate them, so one may still be lower."]}, "run_times": {"this_property": ["The learned potential PET-OMat, first guess at the structure, which DFT may not use (4 atoms): 6 s on 4 vCPUs (AMD EPYC).", "The learned potential PET-OMat, screening and relaxations of candidate slabs, 3 runs (at most 112 atoms): from 21 s (1 face) to 3.0 min (14 faces) on 16 vCPUs, summing to 4.1 min.", "r²SCAN relaxation in a fixed cell, 4 runs (cell with vacuum): from 21 s (16 atoms, 66 k-points, 5 steps) to 92 s (28 atoms, 44 k-points, 8 steps) on 16 vCPUs, summing to 2.8 min.", "r²SCAN relaxation in a fixed cell (8 atoms, 121 k-points, cell with vacuum, 4 steps): 18 s on 4 vCPUs (Intel Xeon).", "r²SCAN single point, 5 runs: from 19 s (8 atoms, 1,377 k-points) to 65 s (28 atoms, 102 k-points, cell with vacuum) on 16 vCPUs (Intel Xeon), summing to 3.1 min.", "r²SCAN single point, 4 runs: from 16 s (4 atoms, 2,601 k-points) to 40 s (4 atoms, 2,652 k-points) on 4 vCPUs (Intel Xeon), summing to 1.9 min.", "Together these used 2.8 vCPU-hours.", "These runs were for 5 cuts of its faces together."]}}